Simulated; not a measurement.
{"formula": "Ho2Si4CN6", "space_group": "P2_1/c", "property": "relaxed structure and formation energy", "method": {"name": "r²SCAN", "program": "our DFT code", "known_error": "On compounds of trivalent lanthanides with 4f in the core in our tests, it missed measured volumes by 1.5% and five formation enthalpies by 0.1 eV per atom on average. Its competing phases and elements may have used one too. Put on one zero, their energies agreed within 0.13 meV per atom in nine of ten, but about one magnetic run in fifty ended in another state."}, "notes": ["A learned potential took the relaxation's first steps, and DFT finished it. No distortion of lower symmetry was looked for, except any that an order of spins or orbitals brings, so the crystal may be unstable against one.", "The hull is built from a list of measured and predicted phases of these elements, in the same method. Most of those were relaxed by a learned potential and then loosely by DFT, which in a few left the potential's cell as it was.", "A label such as Ho1 counts that element's sites, in the structure's order.", "Our list of phases has no other structure of this formula, so none was compared.", "Ho is calculated as trivalent, with its 4f electrons held in the core, so their moment and levels are left out. Its PAW file is pslibrary's, regenerated with an added f projector that was set by agreement with VASP.", "Holding 4f in the core leaves false steps in formation energy from one lanthanide to the next. The energy above the hull mostly cancels these steps. A frozen 4f shell overstates the lanthanides' contraction. In our r²SCAN tests against measured cells, insulators' volumes were typically 2% too large with Pr or Nd and 1 to 2% too small with Dy to Tm, against 0.5% too large with Y, La or Lu.", "The gap in r²SCAN is usually too narrow, but the 4f levels that are left out, above all Pr's and Tb's, can really lie inside a wide gap, and make the real one narrower still."], "structure": {"cell": {"a": 5.901, "b": 9.9, "c": 11.839, "beta": 119.6}, "sites": [["Ho", "4e", 0.1552, 0.0877, 0.4175], ["Ho", "4e", 0.1707, 0.0669, 0.9057], ["Si", "4e", 0.1786, 0.2269, 0.6589], ["Si", "4e", 0.2974, 0.7046, 0.8234], ["Si", "4e", 0.3354, 0.7124, 0.5792], ["Si", "4e", 0.4957, 0.521, 0.2502], ["C", "4e", 0.475, 0.7089, 0.247], ["N", "4e", 0.0056, 0.2099, 0.0014], ["N", "4e", 0.021, 0.2388, 0.2466], ["N", "4e", 0.2023, 0.0532, 0.6362], ["N", "4e", 0.2561, 0.5348, 0.7769], ["N", "4e", 0.4409, 0.5445, 0.6009], ["N", "4e", 0.4598, 0.7126, 0.9902]], "relaxed_in": "r²SCAN", "before_relaxation": {"source": "a calculated one from the Materials Project", "space_group": "P2_1/c", "cell": {"a": 5.938, "b": 9.985, "c": 11.914, "beta": 119.63}, "sites": [["Ho", "4e", 0.1539, 0.088, 0.4168], ["Ho", "4e", 0.1719, 0.0688, 0.9063], ["Si", "4e", 0.1782, 0.2264, 0.6588], ["Si", "4e", 0.2989, 0.7052, 0.8238], ["Si", "4e", 0.3361, 0.7122, 0.5794], ["Si", "4e", 0.4965, 0.5208, 0.2501], ["C", "4e", 0.476, 0.7087, 0.247], ["N", "4e", 0.0051, 0.2111, 0.0008], ["N", "4e", 0.0201, 0.2383, 0.2462], ["N", "4e", 0.2024, 0.053, 0.6359], ["N", "4e", 0.2554, 0.5353, 0.7773], ["N", "4e", 0.44, 0.5442, 0.6006], ["N", "4e", 0.4636, 0.7144, 0.9908]]}}, "values": {"formation_energy_eV_per_atom": -1.429, "energy_above_hull_meV_per_atom": 0, "band_gap_eV": 3.66, "gap_is_direct": false, "least_direct_gap_eV": 3.72, "density_g_per_cm3": 5.94, "volume_Å3_per_atom": 11.57, "magnetic_order_without_4f_moments": "none", "dimensions_of_bonding": 3, "is_polar": false, "nearest_neighbours_Å": {"Si–N": 1.72, "Si–C": 1.86, "Ho–N": 2.31}, "neighbours": {"Ho1": "6 N at 2.32 to 2.58 Å, 11 Si at 3.11 to 3.63 Å and 3 Ho (1 at 3.42, 1 at 3.66 and 1 at 3.70 Å) [1 more N at 3.36 Å]", "Ho2": "6 N (5 at 2.31 to 2.53 and 1 at 2.90 Å), 6 Si at 3.07 to 3.40 Å and 3 Ho (1 at 3.42, 1 at 3.64 and 1 at 3.66 Å) [2 more N at 3.29 to 3.31 Å]", "Si1": "3 N (2 at 1.74 and 1 at 1.76 Å), 1 C at 1.89 Å, 6 Si at 2.93 to 3.01 Å and 1 Ho at 3.11 Å [SiN₃C tetrahedron, angles 104 to 114°]", "Si2": "3 N (1 at 1.72, 1 at 1.73 and 1 at 1.75 Å), 1 C at 1.89 Å, 5 Si at 2.88 to 3.04 Å and 1 Ho at 3.07 Å [SiN₃C tetrahedron, angles 102 to 114°]", "Si3 and Si4": "3 N at 1.72 to 1.75 Å and 1 C at 1.86 to 1.90 Å [SiN₃C tetrahedron, angles 105 to 113°]", "C": "4 Si (1 at 1.86, 2 at 1.89 and 1 at 1.90 Å)", "N1, N2, N3, N4 and N5": "2 Si at 1.73 to 1.76 Å (111 to 119° apart) and 2 Ho at 2.31 to 2.58 Å", "N6": "2 Si at 1.72 Å (124° apart) and 2 Ho at 2.33 and 2.90 Å"}, "lowest_mixture_of_other_formulas": [{"formula": "Ho3Si6N11", "space_group": "P4bm", "share_of_atoms": 0.769, "formation_energy_eV_per_atom": -1.547, "structure_is_by_analogy": true}, {"formula": "SiC", "space_group": "P6_3mc", "share_of_atoms": 0.154, "formation_energy_eV_per_atom": -0.3, "structure_is_from": "the Materials Project"}, {"formula": "HoN", "space_group": "Fm-3m", "share_of_atoms": 0.077, "formation_energy_eV_per_atom": -2.043, "structure_is_from": "the Materials Project"}], "energy_above_that_mixture_meV_per_atom": -35}, "notes_on_the_results": {"notes": ["Through its 6 N, Ho1 shares a face with 1 Ho, edges with 1 Ho and 1 Si, and corners with 1 Ho (Ho–N–Ho 101°) and 10 Si. Through its 6 N, Ho2 shares a face with 1 Ho, edges with 1 Ho and 2 Si, and corners with 1 Ho (Ho–N–Ho 101°) and 8 Si. Through their 1 C and 3 N, Si1 to Si3 each share an edge with 1 Ho, and corners with 4 Ho and 6 Si (Si–N/C–Si 105 to 124°). Through its 1 C and 3 N, Si4 shares corners with 6 Ho and 6 Si (Si–N/C–Si 106 to 119°).", "The formation energy is relative to hcp Ho (taken without spin, though weak 5d moments would lower that metal by about 20 meV per atom in r²SCAN with 4f frozen), diamond Si, graphite and N₂ molecules.", "The relaxed crystal is itself among the listed phases, one from the Materials Project, and the Materials Project or the COD lists a sample in its space group.", "No moments survive from a start with parallel spins.", "The band gap is indirect, from a point near k = (0.47, 0, −0.62) to Γ. The least direct gap lies at Γ. Here k is in the reciprocal axes of the conventional cell."]}, "run_times": {"relaxation_and_ground_state": ["The learned potential PET-OMat, first guess at the structure, which DFT may not use (52 atoms): 20 s on 4 vCPUs (AMD EPYC).", "Our DFT code, r²SCAN single point, 2 runs (52 atoms): 12 s (16 k-points, spin-polarised) and 20 s (72 k-points) on 16 vCPUs (AMD EPYC).", "Our DFT code, r²SCAN relaxation (52 atoms, 16 k-points, 7 steps): 26 s on 16 vCPUs (AMD EPYC).", "Our DFT code, r²SCAN single point with band energies, 2 runs (52 atoms, 16 k-points): 18 s (bands at 20 k-points) and 33 s (bands at 69 k-points) on 16 vCPUs (AMD EPYC).", "Together these used 30 vCPU-minutes."]}}